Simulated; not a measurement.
{"formula": "K4SnO4", "space_group": "P-1", "property": "point defect", "of": {"defect": "interstitial H"}, "method": {"name": "HSE06 supercell at one k-point, with the atoms held where r²SCAN left them after a search in PBEsol, and corrected for its size", "program": "VASP 6.6.1, with our DFT code for the band gap and the permittivities, and pydefect 0.10.1 for the correction"}, "notes": ["Charges from +1 to −1 were calculated, in a supercell of 54 atoms whose images lie 10.7 Å apart. There, at one mean-value k-point, away from Γ, VASP relaxed eleven defect structures with PBEsol, and then, with r²SCAN, the best at each charge that the defect held. A relaxation stops, often at its first step in the second functional, once it is predicted to gain under 4 meV more in the first or 8 meV in the second, and that gain is counted. One that runs out of steps may have up to 50 meV left. The size correction (after Kumagai and Oba) uses a static permittivity of 6.7 to 8.1 by axis.", "VASP then ran HSE06 on three of the defect's structures and on the perfect cell, with the atoms held. Those are the states that were stable in r²SCAN or might become so, and the hybrid hasn't tested any other charge. The valence-band top is the perfect cell's highest level, moved by r²SCAN's step from its k-point to the true top, and the gap of 4.0 eV is HSE06's by our DFT code. These values leave out spin–orbit coupling, which hardly changes the ground state's gap.", "Only its likeliest places were calculated, so a lower one may have been missed. Only the nearest neighbours are listed, so longer bonds may be left out.", "The remaining notes are on the crystal's structure and ground state.", "The gap in r²SCAN is typically 20 to 30% too narrow, by our tests."], "caution": "Some of these results are doubtful; see the notes after them.", "structure": {"cell": {"a": 6.502, "b": 6.516, "c": 9.736, "alpha": 71.77, "beta": 79.76, "gamma": 67.15}, "sites": [["K", "2i", 0.2224, 0.4604, 0.1157], ["K", "2i", 0.2417, 0.2622, 0.5258], ["K", "2i", 0.2573, 0.9129, 0.3314], ["K", "2i", 0.2746, 0.0112, 0.9409], ["Sn", "2i", 0.2785, 0.6549, 0.7467], ["O", "2i", 0.0327, 0.7964, 0.8787], ["O", "2i", 0.1324, 0.66, 0.585], ["O", "2i", 0.4641, 0.3419, 0.8544], ["O", "2i", 0.4679, 0.8468, 0.6921]], "relaxed_in": "r²SCAN", "starting_structure": "a measured one from the Crystallography Open Database"}, "values": {"host_band_gap_eV": 4.01, "stable_charges": null, "transition_levels": [{"charges": "+1/-1", "above_valence_band_eV": null, "below_conduction_band_eV": null}]}, "ground_state": {"method": "r²SCAN", "program": "our DFT code", "energy_above_hull_meV_per_atom": 0, "magnetic_order": "none"}, "notes_on_the_results": {"notes": ["As the Fermi level rises through the gap, the defect's charge seems to go from +1 to −1. (+1/−1) isn't settled: at a charge of 0, the study in r²SCAN, with self-interaction taken out, traps its electron, and the hybrid binds it less than that study does, and by under 0.6 eV if at all, on a structure from that study. Whatever that state's energy, the charges +1 and −1 cross 3.53 eV above the valence-band top and 0.48 eV below the conduction-band bottom, so the donor level is at least that deep. The charge of −1 may not be stable at all, since the state at a charge of 0 may lie lower.", "Counting from the valence-band top, the study from r²SCAN's energies, in the same gap, has (+1/0) at 2.70 eV. That study's energy at a charge of 0 isn't plain r²SCAN's, whose self-interaction tends to spread a carrier. The trapped electron's energy is taken from its orbital, as calculated in the same structure without that carrier. Not all of that study's levels are settled.", "At a charge of +1, it has 1 O at 1.04 Å, and 3 O atoms have moved 0.6 to 0.7 Å towards it. At a charge of −1, it has 1 Sn at 2.00 Å and 4 K at 2.53 to 2.78 Å.", "With self-interaction taken out, the study in r²SCAN traps an electron 1.31 eV from the conduction-band bottom, at a charge of 0. Methods can differ by half an eV or more on such a carrier, even on one structure.", "These further numbers aren't settled. A state at a charge of 0 isn't counted, since a carrier is bound less than in r²SCAN with its self-interaction taken out. If it is counted, then by HSE06's own states, at +1, 0 and −1, the metastable (+1/0) lies 0.37 eV below the conduction-band bottom.", "No starting structure put a second electron into the first one's distortion, so a state with two may lie lower than any here, which would deepen its level or add one.", "HSE06 often makes so wide a gap too narrow, by a few tenths of an eV or, in the widest, by over 2 eV, so levels may lie further from one edge or both than is given, and one just inside the true gap may be missed."], "on_the_method": {"known_error": "This sort of defect wasn't checked systematically, but donors' levels deeper than 0.1 eV were 0.3 eV from measured ones on average, and anion vacancies' 0.5 eV."}}, "run_times": {"this_property": ["Our DFT code, r²SCAN single point (18 atoms, 32 k-points): 11 s on 4 vCPUs (AMD EPYC 9R14).", "Our DFT code, HSE06 single point with band energies (18 atoms, 32 k-points, bands at 1 k-point): 6.8 min on 16 vCPUs (AMD EPYC).", "Our DFT code, r²SCAN single point with band energies (18 atoms, 60 k-points, bands at 4 k-points): 9 s on 16 vCPUs (AMD EPYC).", "Our DFT code, r²SCAN DFPT Γ-point phonons, permittivity and Born charges with their ground state (18 atoms, 32 k-points, further k-points of its own for the field's response): 52 s on 16 vCPUs (AMD EPYC).", "pydefect, finite-size charge corrections, 19 runs: 2 to 3 s each on 4 vCPUs, summing to 39 s.", "Its runs, timed or not, include those on the perfect crystal, and the semilocal search for the defect's structures."]}}